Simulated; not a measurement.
{"conductor": "Mo3Si (A15)", "space_group": "Pm-3n (223)", "shape": "a free-standing wire along [110]", "atoms_in_the_bare_cut's_repeat": "Mo21Si7", "nominal_diameter_nm_at_r²SCAN's_lattice": 0.87, "series": ["The wires of Mo3Si (A15) along [110]", "Conductors' bare wires of about 0.8 nm in diameter"], "about": "The ballistic conductance counts the channels that are open along the current, with the atoms at rest. It's the most that this perfect periodic structure could pass, with ideal contacts, and isn't a resistivity: a real line conducts far less once it's longer than a mean free path, and roughness can scatter its surface's states most.", "method": "Plane-wave PAW DFT in VASP, in r²SCAN, PBEsol, RPBE and PBEsol+SOC, at 450 eV, with the datasets Si and Mo_pv, about 11 Å of vacuum and no dipole correction. The structure is r²SCAN's, and in PBEsol and RPBE it's scaled evenly to that method's own bulk volume, without being relaxed again. PBEsol+SOC adds spin–orbit coupling to PBEsol's converged potential, without further self-consistency. The self-consistent run, which gives the work function, has a Gaussian smearing of 0.06 eV, and k-points that span 60 Å or more. In its fixed potential we took the bands and their slopes at 30 k-points in r²SCAN, on a mesh that is 3 times as fine near the Fermi level. Our own script then continued each level linearly across its cell of that mesh, found the chemical potential at 300 K, and averaged the number of open channels over the electrons' energies. The bulk's values are calculated likewise, along the same direction. The nominal diameter and cross-section are those of a cylinder that holds the conductor's atoms at the bulk's mean volume for an atom. The excess energy is at 0 K, over as much of the bulk crystal as its atoms make. 1 fΩ m² is 10⁻¹⁵ Ω m², and one quantum is 77.5 µS.", "structure_found_by": "Of the round cuts of about this diameter through the crystal, we took the one that breaks the fewest bonds for its girth and keeps near the formula, by a count of bonds and not by DFT. It keeps r²SCAN's bulk lattice along its axis, in the shortest repeat. PBEsol relaxed all its atoms, both as cut and from a shaken start with no symmetry. The shaken one ended no lower, to within 9 meV, so r²SCAN then relaxed the other. Longer repeats and other packings weren't searched, so it needn't be the lowest form, and a real wire might reconstruct or break up. r²SCAN's relaxation has 0.1 eV of smearing, and k-points that span 80 Å or more. With those it also tried a start with parallel moments and one with mixed signs. No moment of 0.1 μB stayed that lowers the cell by 3 meV, so the final runs start with no spin. r²SCAN was also searched again with its final run's settings, from parallel and mixed moments, and the lowest settled state is taken if it's over 3 meV lower, in that method alone and with no further relaxation.", "tests": "Our sums gave free electrons' exact conductance within 1% in one, two and three dimensions, but they can miscount at a node or a small gap, usually upwards, unless the mesh there is very fine. Several metals' bulk conductances are within about 1% of those that a second code, our DFT code, gave by another method, and CoSi's and CuAl2's within 3%. A finer mesh moved most tested bulks' by at most about 1%. In six wires, of Cu, Ru, Mo, NiAl, CoSi and NbAs, a cutoff of 600 eV, 5 Å more vacuum or denser k-points in the self-consistent run moved r²SCAN's conductance by at most 1.3%, its excess energy by 0.2% and its work function by 0.09 eV (2%). Two other settings matter more. ", "lab_check": "The conductance hasn't been checked against measurements. The work functions missed our check, on 24 clean faces of ten elements, in films of 1.5 nm or more, against Derry, Kern and Worth's recommended values (as arXiv:1902.07811 quotes them). On average r²SCAN's were 0.28 eV (5.9%) off, PBEsol's 0.20 eV (4.2%) and RPBE's 0.41 eV (8.7%), mostly too low, where our mark was 5%. Their changes between faces were 38 to 43% off, against a mark of 35%, though about 89% had the right sign.", "results": {"r²SCAN": {"ballistic_conductance_along": {"[110]": {"in_quanta_of_2e2_over_h": 2.61, "per_area_of_the_cross_section_per_fOhm_m2": 0.341, "the_bulk's_per_fOhm_m2": 0.781, "over_the_bulk's": 0.437, "quanta_with_the_chemical_potential_shifted_by_eV": {"-0.2": 2.3, "-0.1": 3.0, "+0.1": 3.46, "+0.2": 2.89}, "conductivity_over_the_bulk's_if_all_states_had_one_lifetime": 0.214}}, "density_of_states_at_the_chemical_potential_per_eV_and_atom_of_the_conductor": 0.352, "the_bulk's_density_of_states": 0.44, "work_function_eV": 3.73, "excess_energy_eV_per_atom": 1.294, "excess_energy_per_nominal_surface_J_m2": 3.08}, "PBEsol": {"lengths_scaled_by": 0.9942, "ballistic_conductance_along": {"[110]": {"in_quanta_of_2e2_over_h": 2.82, "per_area_of_the_cross_section_per_fOhm_m2": 0.374, "the_bulk's_per_fOhm_m2": 0.771, "over_the_bulk's": 0.486, "quanta_with_the_chemical_potential_shifted_by_eV": {"-0.2": 2.35, "-0.1": 2.99, "+0.1": 3.11, "+0.2": 2.62}, "conductivity_over_the_bulk's_if_all_states_had_one_lifetime": 0.228}}, "density_of_states_at_the_chemical_potential_per_eV_and_atom_of_the_conductor": 0.425, "the_bulk's_density_of_states": 0.448, "work_function_eV": 3.85, "excess_energy_eV_per_atom": 1.345, "excess_energy_per_nominal_surface_J_m2": 3.24}, "RPBE": {"lengths_scaled_by": 1.0074, "ballistic_conductance_along": {"[110]": {"in_quanta_of_2e2_over_h": 2.7, "per_area_of_the_cross_section_per_fOhm_m2": 0.348, "the_bulk's_per_fOhm_m2": 0.764, "over_the_bulk's": 0.456, "quanta_with_the_chemical_potential_shifted_by_eV": {"-0.2": 2.26, "-0.1": 2.97, "+0.1": 3.36, "+0.2": 2.4}, "conductivity_over_the_bulk's_if_all_states_had_one_lifetime": 0.214}}, "density_of_states_at_the_chemical_potential_per_eV_and_atom_of_the_conductor": 0.436, "the_bulk's_density_of_states": 0.475, "work_function_eV": 3.64, "excess_energy_eV_per_atom": 1.135, "excess_energy_per_nominal_surface_J_m2": 2.66}, "PBEsol+SOC": {"lengths_scaled_by": 0.9942, "ballistic_conductance_along": {"[110]": {"in_quanta_of_2e2_over_h": 2.77, "per_area_of_the_cross_section_per_fOhm_m2": 0.368, "the_bulk's_per_fOhm_m2": 0.763, "over_the_bulk's": 0.482, "quanta_with_the_chemical_potential_shifted_by_eV": {"-0.2": 1.89, "-0.1": 2.56, "+0.1": 2.56, "+0.2": 2.3}, "conductivity_over_the_bulk's_if_all_states_had_one_lifetime": 0.22}}, "density_of_states_at_the_chemical_potential_per_eV_and_atom_of_the_conductor": 0.442, "the_bulk's_density_of_states": 0.446}}, "agreement_on_the_conductance_per_area": {"[110]": {"range_across_methods_as_percent_of_their_mean": 9, "it_is": "below the bulk's in every method"}}, "inside_the_wire": {"about": "In r²SCAN. The shares of the conductance along [110] weigh each state by its projections on the atoms' spheres, which favour d orbitals.", "a_bond_joins_atoms_of_the_ideal_cut_within_A": 3.28, "percent_of_the_bulk's_bonds_lost": 32, "mean_change_in_a_bond's_length_percent": -2.8, "widest_distance_across_between_nuclei_A": 7.9, "percent_of_atoms_that_lost_a_bond": 82, "percent_of_the_conductance_on_those": 91}, "structure_in_r²SCAN": {"repeat_A": [[6.9142, 0.0, 0.0]], "currents'_directions": {"[110]": [1.0, 0.0, 0.0]}, "atoms_A": [["Mo", 2.614, 5.024, 8.487], ["Si", 0.028, 4.077, 8.487], ["Mo", 5.176, 5.724, 7.245], ["Mo", 5.176, 5.724, 9.729], ["Mo", 4.331, 3.291, 8.487], ["Mo", 0.768, 6.686, 8.487], ["Mo", 0.855, 4.916, 10.754], ["Mo", 0.855, 4.916, 6.22], ["Si", 3.376, 7.514, 8.487], ["Si", 3.412, 4.127, 10.987], ["Si", 3.412, 4.127, 5.987], ["Mo", 1.806, 2.515, 7.244], ["Mo", 1.806, 2.515, 9.73], ["Mo", 2.658, 6.703, 10.819], ["Mo", 2.658, 6.703, 6.155], ["Mo", 5.949, 3.112, 10.741], ["Mo", 5.949, 3.112, 6.233], ["Mo", 5.787, 8.204, 8.487], ["Mo", 6.112, 1.627, 8.487], ["Si", 0.078, 7.386, 10.965], ["Si", 0.078, 7.387, 6.009], ["Mo", 5.215, 5.726, 4.961], ["Mo", 5.215, 5.726, 12.013], ["Mo", 4.539, 8.099, 10.825], ["Mo", 4.539, 8.099, 6.149], ["Mo", 4.153, 1.655, 10.741], ["Mo", 4.153, 1.655, 6.233], ["Si", 3.508, 0.851, 8.487]]}, "run_times": ["r²SCAN relaxation of a bulk crystal, in VASP, 2 runs (8 atoms): 49 to 105 s each on 16 vCPUs (AMD EPYC, Intel Xeon).", "r²SCAN bands of a bulk crystal, in VASP (8 atoms): 217 s on 32 vCPUs (Intel Xeon).", "PBEsol relaxation of a bulk crystal, in VASP, 2 runs (8 atoms): 30 to 57 s each on 16 vCPUs (AMD EPYC).", "PBEsol bands of a bulk crystal, in VASP (8 atoms): 180 s on 32 vCPUs (AMD EPYC).", "RPBE relaxation of a bulk crystal, in VASP, 2 runs (8 atoms): 27 to 67 s each on 16 vCPUs (AMD EPYC).", "RPBE bands of a bulk crystal, in VASP (8 atoms): 150 s on 32 vCPUs (AMD EPYC).", "PBEsol bands with spin–orbit coupling of a bulk crystal, in VASP (8 atoms): 660 s on 32 vCPUs (AMD EPYC).", "PBEsol relaxation of a wire, in VASP, 2 runs (28 atoms): 1,037 to 1,498 s each on 32 vCPUs (AMD EPYC).", "r²SCAN relaxation of a wire, in VASP (28 atoms): 1,804 s on 32 vCPUs (AMD EPYC).", "r²SCAN single point of a wire, in VASP, 4 runs (28 atoms): 825 to 2,991 s each on 32 vCPUs (AMD EPYC, Intel Xeon).", "r²SCAN bands of a wire, in VASP (28 atoms): 2,783 s on 32 vCPUs (Intel Xeon).", "r²SCAN single point of a bulk crystal, in VASP (8 atoms): 414 s on 16 vCPUs (AMD EPYC).", "PBEsol bands of a wire, in VASP (28 atoms): 1,687 s on 32 vCPUs (AMD EPYC).", "PBEsol single point of a bulk crystal, in VASP (8 atoms): 176 s on 16 vCPUs (AMD EPYC).", "RPBE bands of a wire, in VASP (28 atoms): 1,519 s on 32 vCPUs (AMD EPYC).", "RPBE single point of a bulk crystal, in VASP (8 atoms): 201 s on 16 vCPUs (AMD EPYC).", "PBEsol bands with spin–orbit coupling of a wire, in VASP (28 atoms): 3,037 s on 32 vCPUs (AMD EPYC)."]}